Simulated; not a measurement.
{"defect": "C in place of Si (an antisite)", "place": "0.3 Å into the 4H-SiC from interface 2, 4H-SiC(1-100) under SiO₂", "stack": "SiO₂ on 4H-SiC(1-100)", "series": ["C on the Si site of 4H-SiC in a stack of SiO₂ on 4H-SiC(1-100), by its depth at interface 2, 4H-SiC(1-100) under SiO₂"], "model": "The clean cell has 265 atoms and is 12.3 × 10.1 Å in the plane. It repeats 13 Å of 4H-SiC and 12 Å of amorphous SiO₂, with no vacuum. In the plane the 4H-SiC has r²SCAN's lattice constant (a = 3.078 Å). The film is one small, fully bonded network of about 2.2 g/cm³, which stands in for the glass. Interface 1 has seven Si–O, four C–Si and three C–O bonds to the film. Interface 2 has seven Si–O, five C–Si and two C–O bonds to the film. The cell is one of 48 networks that were annealed by switching bonds under a model of springs, with four H atoms on chosen sorts of site. The learned potential PET-MAD relaxed the lowest, and r²SCAN chose among eight for a low energy, a clean gap, a small field in the channel and a usual density. The cell was aged until 47 anneals and pushes with PET-MAD proposed nothing that r²SCAN put 0.01 eV lower. r²SCAN then relaxed its atoms and its period. A real interface has many local structures, and this is only one.", "method": "Plane-wave PAW DFT in our DFT code, with waves that fade out about a cutoff of 510 eV and end at 561, the one k-point (¼, ¼, ¼) and 0.01 eV of Gaussian smearing. The meta-GGA r²SCAN and the screened hybrid HSE06 each relaxed all the atoms, at a fixed lattice. The learned potential PET-MAD, which knows no charge, relaxed 54 starts near this site and proposed 14 forms. Rough neutral single points, and then the relaxed states' orbitals, suggested which charges could be stable with the Fermi level between about -1.6 and 4.7 eV on HSE06's scale below. No charge past ±4 was tried, nor past ±2 in a cell that differs from the clean one only by an O atom or an added H. r²SCAN relaxed the likeliest forms, and some that were built by rule, with the charge +2, +1, 0, −1 or −2. In each charge that it held, it also relaxed any new form among the lowest two that another learned potential found from those forms and 32 or more distortions. That search had two rounds, whose starts and forms are counted together, repeats included. The second had more and other distortions, and handed up to twice as many forms to r²SCAN. HSE06 relaxed the lowest of them and further starts, with the charge +2, +1, 0, −1 or −2. Each charge's lowest state was then solved again, in every functional, with a free spin and a search for lower electronic states. A charge counts only if it stays at the defect. Its periodic images are removed by this study's own solution of Komsa and Pasquarello's model, with a Gaussian charge and a fitted dipole between layers of calculated permittivity, lined up at the far atoms. As a check, HSE06 relaxed each state again in a cell of twice the area, without that search. A layer's band edges are calculated apart, in the same functional on a k-mesh, and lined up by the potential at its inner atoms. They are the bulk material's, and lack a thin layer's confinement, though a monolayer's are those of the lone sheet. A crystal's have r²SCAN's shift from spin–orbit coupling, which nothing else has, and a glass's lie in the tails of its bands. No energy has vibrations or temperature.", "known_errors": "Against 10 measured levels of dangling bonds at Si and SiC under SiO₂, HSE06 was 0.58 eV off on average (28% of the gap). That failed our check, as it did no better between like cases than predicting no change. On Si its +1/0 levels were on average 0.31 eV too low (28%), and its 0/−1 levels 0.13 eV too high (12%). On SiC those of a C adatom over a second-layer C, which may not be the measured centre, were 2.01 eV too high (62%). On the hollow site, which was tried afterwards, its +1/0 level was 0.43 eV too low (13%), and its 0/−1 level 0.92 eV too high (28%). Against 46 measured levels of main-group defects in bulk crystals, placed in the middle of such stacks' channels, HSE06 gave a value for 43, and was 0.13 eV off on average (7% of the gap). That missed our marks, but beat predicting no change between like cases. Against 24 measured levels of transition metals placed likewise, HSE06 was 0.18 eV off on average (13% of the gap). That passed our check. Against 9 measured levels in insulators, which are less surely assigned, HSE06 gave a value for 7, and was 0.54 eV off on average (8% of the insulator's calculated gap), mostly too low. That missed our marks, but beat predicting no change between like cases. Against 36 measured valence offsets at insulators, HSE06 was 0.73 eV off on average (36% of their size), mostly too low. That missed our marks, but beat predicting no change between like cases. HSE06's isotropic hyperfine couplings were a median of 22% from 9 measured ones. That missed our marks, but beat predicting no change between like cases. A 4×4 k-mesh moved r²SCAN's formation energies of seven defects by up to 0.03 eV (about 1%) in a stack on Si that is 12 Å wide, and a Si vacancy's by 0.18 eV (about 5%) in one of 11 Å. The search for forms had one round unless the method says two, and it can miss a lower one, above all in a glass. After one round, a harder search put some charge over 0.1 eV lower in r²SCAN in 18 of 70 random defects, by 0.55 eV on average (19% of those formation energies) and up to 1.3. After two, a third round did so in 8 of 50 others, by 0.47 eV on average (23% of those formation energies) and up to 1.0. A state with fewer than two unpaired electrons had our DFT code's light search for lower electronic states, and its standard one lowered none of 180 such states. In 139 defects, VASP's r²SCAN levels on the same structures differed by 0.02 eV on average (0.8% of the first layer's HSE06 gap).", "notes": ["In HSE06 these atoms have left their sites in the clean stack, by up to 3.4 Å: in charge +2, C16 and O222. The energies and levels of such a charge include that rearrangement.", "At a level outside the gap of 4H-SiC, one of the two charges would in time give its carrier to those bands. It stays at the defect here, since this thin cell's gap is wider or its own atoms hold it."], "conventions": "Edges, levels and orbitals count from each functional's own valence edge of 4H-SiC, where that layer comes nearest to the defect. A formation energy has the Fermi level there, and exchanges atoms with graphite and Si. A solid element has its r²SCAN structure, a dense k-mesh, and no spin unless it's Cr, Mn, Fe, Co or Ni. Atoms keep their numbers in the clean stack. The near atoms' places count from the defect's centre, with z across the layers. Each is at its periodic image nearest that, so a bond may cross the cell's edge. An IAO charge is an atom's charge in our DFT code's intrinsic atomic orbitals. A distortion includes any shift of whole layers against each other, which so small a cell can exaggerate.", "the_site_in_the_clean_stack_in_HSE06": {"atoms": [{"atom": "Si3", "bonds_angstrom": ["O 1.665", "C 1.900", "C 1.912", "C 1.915"], "bond_angles_degrees": [102.0, 106.0, 109.7, 110.8, 112.0, 115.9], "iao_charge": 1.28}]}, "band_edges_eV": {"HSE06": {"4H-SiC": {"valence": 0.0, "conduction": 3.13}, "amorphous SiO₂": {"valence": -2.5, "conduction": 4.97}}, "HISS": {"4H-SiC": {"valence": 0.0, "conduction": 3.67}, "amorphous SiO₂": {"valence": -2.81, "conduction": 5.73}}, "TASK": {"4H-SiC": {"valence": 0.0, "conduction": 2.96}, "amorphous SiO₂": {"valence": -2.3, "conduction": 6.2}}, "r²SCAN": {"4H-SiC": {"valence": 0.0, "conduction": 2.6}, "amorphous SiO₂": {"valence": -2.07, "conduction": 4.29}}, "G₀W₀ from HSE06, in the bulk crystal, on HSE06's scale, with no like correction to the defect's levels": {"known_error": "G₀W₀'s edges aren't shown to be better than the hybrids'. It has no vertex terms or vibrations, its gap of Si is 1.41 eV, or 26% over the 1.12 measured at room temperature, and a start from r²SCAN made seven crystals' gaps 6 to 15% narrower.", "4H-SiC": {"valence": -0.68, "conduction": 3.01}}}, "lowest held charges as the Fermi level rises through the gap of 4H-SiC": {"HSE06": ["+2", "0"], "HISS": ["+2", "0"], "TASK": ["+2", "0", "−1"], "r²SCAN": ["+2", "0"]}, "charge_transition_levels": [{"charges": "+2/+1", "eV": {"HSE06": 0.95, "HISS": 1.23, "TASK": 0.63, "r²SCAN": 0.56}, "against 4H-SiC": {"in the gap": ["HSE06", "HISS", "TASK", "r²SCAN"]}, "in_HSE06": {"both_charges_can_be_the_lowest": false, "mass_weighted_distortion_angstrom_root_u": 15.6, "note": "The two charges differ in their bonds, so the distortion and any relaxation energy include that rebonding, which may have a barrier.", "from the edges of 4H-SiC, eV": {"over_valence": 0.95, "under_conduction": 2.19}, "from the edges of amorphous SiO₂, eV": {"over_valence": 3.44, "under_conduction": 4.03}, "at the fixed atoms of charge +2": {"vertical_level_eV": 1.85, "relaxation_energy_eV": 0.91}, "eV in a cell of twice the area": 0.88}}, {"charges": "+2/0", "eV": {"HSE06": 0.57, "HISS": 0.9, "TASK": 0.31, "r²SCAN": 0.24}, "against 4H-SiC": {"in the gap": ["HSE06", "HISS", "TASK", "r²SCAN"]}, "in_HSE06": {"both_charges_can_be_the_lowest": true, "mass_weighted_distortion_angstrom_root_u": 16.6, "note": "The two charges differ in their bonds, so the distortion and any relaxation energy include that rebonding, which may have a barrier.", "from the edges of 4H-SiC, eV": {"over_valence": 0.57, "under_conduction": 2.57}, "from the edges of amorphous SiO₂, eV": {"over_valence": 3.06, "under_conduction": 4.41}, "eV in a cell of twice the area": 0.56}}, {"charges": "+1/0", "eV": {"HSE06": 0.19, "HISS": 0.57, "TASK": 0.0, "r²SCAN": -0.07}, "against 4H-SiC": {"in the gap": ["HSE06", "HISS", "TASK"], "under the valence edge": ["r²SCAN"]}, "in_HSE06": {"both_charges_can_be_the_lowest": false, "mass_weighted_distortion_angstrom_root_u": 5.0, "note": "The two charges differ in their bonds, so the distortion and any relaxation energy include that rebonding, which may have a barrier.", "from the edges of 4H-SiC, eV": {"over_valence": 0.19, "under_conduction": 2.95}, "from the edges of amorphous SiO₂, eV": {"over_valence": 2.68, "under_conduction": 4.79}, "at the fixed atoms of charge +1": {"vertical_level_eV": 1.66, "relaxation_energy_eV": 1.48}, "eV in a cell of twice the area": 0.23}}, {"charges": "0/−1", "eV": {"HSE06": 3.6, "HISS": 3.92, "TASK": 2.95, "r²SCAN": 2.96}, "against 4H-SiC": {"over the conduction edge": ["HSE06", "HISS", "r²SCAN"], "in the gap": ["TASK"]}, "in_HSE06": {"both_charges_can_be_the_lowest": false, "mass_weighted_distortion_angstrom_root_u": 6.8, "that without the shift of the whole 4H-SiC against the rest": 5.9, "note": "The two charges differ in their bonds, so the distortion and any relaxation energy include that rebonding, which may have a barrier.", "from the edges of 4H-SiC, eV": {"over_valence": 3.6, "under_conduction": -0.46}, "from the edges of amorphous SiO₂, eV": {"over_valence": 6.09, "under_conduction": 1.38}, "at the fixed atoms of charge −1": {"vertical_level_eV": 1.76, "relaxation_energy_eV": 1.83}, "eV in a cell of twice the area": 3.61}}, {"charges": "0/−2", "eV": {"HSE06": 3.54, "HISS": 3.96, "TASK": 3.09, "r²SCAN": 3.05}, "against 4H-SiC": {"over the conduction edge": ["HSE06", "HISS", "TASK", "r²SCAN"]}, "in_HSE06": {"both_charges_can_be_the_lowest": true, "mass_weighted_distortion_angstrom_root_u": 7.8, "that without the shift of the whole 4H-SiC against the rest": 7.0, "note": "The two charges differ in their bonds, so the distortion and any relaxation energy include that rebonding, which may have a barrier.", "from the edges of 4H-SiC, eV": {"over_valence": 3.54, "under_conduction": -0.41}, "from the edges of amorphous SiO₂, eV": {"over_valence": 6.04, "under_conduction": 1.43}, "eV in a cell of twice the area": 3.59}}, {"charges": "−1/−2", "eV": {"HSE06": 3.49, "HISS": 4.01, "TASK": 3.24, "r²SCAN": 3.13}, "against 4H-SiC": {"over the conduction edge": ["HSE06", "HISS", "TASK", "r²SCAN"]}, "in_HSE06": {"both_charges_can_be_the_lowest": false, "mass_weighted_distortion_angstrom_root_u": 1.7, "from the edges of 4H-SiC, eV": {"over_valence": 3.49, "under_conduction": -0.35}, "from the edges of amorphous SiO₂, eV": {"over_valence": 5.99, "under_conduction": 1.49}, "at the fixed atoms of charge −2": {"vertical_level_eV": 2.55, "relaxation_energy_eV": 0.94}, "eV in a cell of twice the area": 3.57}}], "U = E(q+1) + E(q−1) − 2E(q), in eV, by q": {"+1": {"HSE06": -0.76, "HISS": -0.66, "TASK": -0.63, "r²SCAN": -0.63}, "0": {"HSE06": 3.41, "HISS": 3.35, "TASK": 2.95, "r²SCAN": 3.04}, "−1": {"HSE06": -0.11, "HISS": 0.09, "TASK": 0.29, "r²SCAN": 0.17}}, "charge_states": [{"charge": "+2", "formation_energy_eV": {"HSE06": 4.07, "HISS": 3.83, "r²SCAN": 4.8}, "in_HSE06": {"net_spin_moment_mu_B": 0, "atoms": [{"atom": "C266", "bonds_angstrom": {"C16": 1.277, "C5": 1.365}, "bond_angles_degrees": [165.3], "iao_charge": 0.2}, {"atom": "Si4", "bonds_angstrom": {"O213": 1.621, "O222": 1.806, "C22": 1.852, "C6": 1.905}, "bond_angles_degrees": [99.4, 105.2, 107.5, 107.7, 114.8, 122.3], "iao_charge": 1.43, "iao_charge_in_the_clean_stack": 1.28}, {"atom": "C16", "bonds_angstrom": {"C266": 1.277, "C15": 1.608, "Si185": 1.981}, "bond_angles_degrees": [97.4, 108.6, 145.7], "iao_charge": -0.34, "iao_charge_in_the_clean_stack": -1.08}, {"atom": "Si14", "bonds_angstrom": {"O232": 1.629, "O222": 1.806, "C31": 1.839, "C28": 1.841}, "bond_angles_degrees": [102.4, 106.1, 110.1, 111.4, 112.3, 114.8], "iao_charge": 1.44, "iao_charge_in_the_clean_stack": 1.28}, {"atom": "Si37", "bonds_angstrom": {"C48": 1.846, "C47": 1.851, "O222": 1.878, "C39": 1.878}, "bond_angles_degrees": [101.8, 108.9, 109.6, 111.4, 112.1, 112.6], "iao_charge": 1.19, "iao_charge_in_the_clean_stack": 1.04}, {"atom": "Si185", "bonds_angstrom": {"O207": 1.607, "O240": 1.622, "O229": 1.641, "C16": 1.981}, "bond_angles_degrees": [91.0, 92.9, 103.1, 114.6, 117.8, 135.0], "iao_charge": 1.71, "iao_charge_in_the_clean_stack": 1.81}, {"atom": "O222", "bonds_angstrom": {"Si4": 1.806, "Si14": 1.806, "Si37": 1.878}, "bond_angles_degrees": [114.5, 115.4, 116.9], "iao_charge": -0.79, "iao_charge_in_the_clean_stack": -0.9}], "new_bonds_angstrom": {"Si4–O222": 1.81, "C5–C266": 1.36, "Si14–O222": 1.81, "C15–C16": 1.61, "C16–Si185": 1.98, "C16–C266": 1.28, "Si37–O222": 1.88}, "broken_bonds_angstrom": {"Si4–C16": 3.99, "Si14–C16": 3.68, "C16–Si37": 4.11, "Si185–O222": 4.66}, "largest_move_of_a_host_atom_angstrom": {"within 5 Å": 3.36, "beyond": 0.13}, "localised_orbitals": [{"eV": 1.56, "spin": "both", "filling": 0.0, "share_on_the_near_atoms": 0.84, "largest_shares": {"C266": 0.41, "C15": 0.1, "C5": 0.09}}], "included_correction_for_periodic_images_eV": 0.47, "near_atoms_angstrom": {"C266": [-0.18, 0.8, -0.52], "C16": [-0.75, -0.33, -0.63], "C15": [-1.53, -0.64, 0.74], "C5": [0.15, 2.1, -0.24], "O222": [1.88, -0.82, 0.95], "Si34": [-1.4, 0.0, 2.55], "Si185": [-1.81, -1.53, -1.8], "Si13": [-1.47, -2.54, 0.8], "Si17": [-1.5, 2.57, 0.82], "Si1": [-3.13, 0.03, 0.0], "Si37": [1.7, -0.04, 2.66], "Si18": [1.74, 2.55, 0.74], "Si4": [3.19, -0.12, -0.08], "Si14": [1.69, -2.61, 0.92], "O213": [2.85, -0.61, -1.58], "O229": [-1.54, -2.84, -0.84], "C47": [0.14, -0.66, 3.43], "C39": [1.69, 1.83, 2.5], "C28": [0.09, -3.12, 1.68], "O240": [-3.17, -0.71, -1.46], "O232": [1.67, -3.2, -0.6], "Si182": [0.07, 3.15, -1.89], "C6": [3.28, 1.78, -0.09], "O207": [-1.91, -1.77, -3.39], "C22": [4.67, -0.73, 0.85], "C48": [3.2, -0.68, 3.52], "C31": [3.19, -3.19, 1.8]}}, "change of HSE06's formation energy in a cell of twice the area, eV": 0.0, "higher_forms_without_the_electronic_search": {"r²SCAN": [{"eV_higher": 1.14, "net_spin_moment_mu_B": 0, "new_bonds_angstrom": {"C15–C266": 1.5, "C16–C266": 1.53, "O222–C266": 1.33}}]}}, {"charge": "+1", "formation_energy_eV": {"HSE06": 5.02, "HISS": 5.05, "r²SCAN": 5.35}, "in_HSE06": {"net_spin_moment_mu_B": 1, "atoms": [{"atom": "C266", "bonds_angstrom": {"O222": 1.319, "C15": 1.489, "C16": 1.526}, "bond_angles_degrees": [115.2, 118.6, 124.5], "iao_charge": 0.4}, {"atom": "C5", "bonds_angstrom": {"Si18": 1.838, "Si182": 1.863, "Si17": 1.864}, "bond_angles_degrees": [113.3, 114.6, 115.7], "iao_charge": -0.88, "iao_charge_in_the_clean_stack": -1.11}], "new_bonds_angstrom": {"C15–C266": 1.49, "C16–C266": 1.53, "O222–C266": 1.32}, "largest_move_of_a_host_atom_angstrom": {"within 5 Å": 0.5, "beyond": 0.18}, "hirshfeld_spins": {"C5": 0.59}, "hyperfine_couplings_MHz": [{"atom": "C5", "isotope": "C-13", "isotropic": 92.5, "principal_values": [28.2, 28.6, 220.6]}, {"atom": "Si17", "isotope": "Si-29", "isotropic": 34.7, "principal_values": [32.8, 34.3, 36.9]}, {"atom": "Si18", "isotope": "Si-29", "isotropic": 33.6, "principal_values": [32.4, 33.2, 35.2]}, {"atom": "C19", "isotope": "C-13", "isotropic": 23.8, "principal_values": [18.1, 18.4, 34.9]}], "localised_orbitals": [{"eV": 1.45, "spin": "down", "filling": 0.0, "share_on_the_near_atoms": 0.7, "largest_shares": {"C5": 0.4, "C266": 0.1}}, {"eV": 2.23, "spin": "up", "filling": 0.0, "share_on_the_near_atoms": 0.82, "largest_shares": {"C266": 0.36, "O222": 0.11, "C15": 0.06}}, {"eV": 2.47, "spin": "down", "filling": 0.0, "share_on_the_near_atoms": 0.74, "largest_shares": {"C266": 0.28, "C5": 0.17, "O222": 0.08}}], "included_correction_for_periodic_images_eV": 0.13, "near_atoms_angstrom": {"C266": [0.0, -0.6, 0.1], "O222": [-0.12, -0.82, -1.2], "C15": [-1.28, -0.63, 0.87], "C16": [1.39, -0.69, 0.72], "C5": [0.13, 2.27, -0.15], "Si185": [-1.59, -1.61, -1.81], "Si1": [-2.93, 0.05, 0.01], "Si34": [-1.39, -0.02, 2.67], "Si17": [-1.42, 2.52, 0.84], "Si37": [1.59, -0.04, 2.58], "Si4": [3.05, -0.1, -0.16], "Si13": [-1.46, -2.59, 0.87], "Si18": [1.71, 2.54, 0.75], "Si14": [1.61, -2.61, 0.87], "O240": [-2.77, -0.57, -1.49], "O229": [-1.55, -2.86, -0.77], "Si182": [0.11, 3.06, -1.84]}}, "change of HSE06's formation energy in a cell of twice the area, eV": -0.06, "higher_forms_without_the_electronic_search": {"HSE06": [{"eV_higher": 0.05, "net_spin_moment_mu_B": 1, "new_bonds_angstrom": {"Si4–O222": 1.8, "C5–C266": 1.45, "Si14–O222": 1.81, "C15–C16": 1.59, "C16–Si185": 1.94, "C16–C266": 1.31, "Si37–O222": 1.86}, "broken_bonds_angstrom": {"Si4–C16": 3.98, "Si14–C16": 3.67, "C16–Si37": 4.09, "Si185–O222": 4.61}}], "r²SCAN": [{"eV_higher": 0.04, "net_spin_moment_mu_B": 1, "new_bonds_angstrom": {"Si4–O222": 1.81, "C5–C266": 1.45, "Si14–O222": 1.81, "C15–C16": 1.61, "C16–Si185": 1.93, "C16–C266": 1.31, "Si37–O222": 1.87}, "broken_bonds_angstrom": {"Si4–C16": 3.96, "Si14–C16": 3.65, "C16–Si37": 4.09, "Si185–O222": 4.6}}, {"eV_higher": 0.13, "net_spin_moment_mu_B": 1, "new_bonds_angstrom": {"C5–C266": 1.52, "C15–C266": 1.52, "O222–C266": 1.33}}, {"eV_higher": 0.77, "net_spin_moment_mu_B": 1, "new_bonds_angstrom": {"Si4–C266": 1.96, "C5–C16": 1.54, "Si14–C266": 1.99, "C16–O222": 1.34, "C16–C266": 1.55, "Si37–C266": 2.03}, "broken_bonds_angstrom": {"Si4–C16": 2.75, "Si14–C16": 3.14, "C16–Si37": 3.07}}]}}, {"charge": "0", "formation_energy_eV": {"HSE06": 5.2, "HISS": 5.62, "r²SCAN": 5.28}, "in_HSE06": {"net_spin_moment_mu_B": 0, "atoms": [{"atom": "C266", "bonds_angstrom": {"O222": 1.449, "C15": 1.636, "C16": 1.694, "C5": 1.705}, "bond_angles_degrees": [105.6, 107.6, 109.7, 109.8, 111.4, 112.7], "iao_charge": 0.28}], "new_bonds_angstrom": {"C5–C266": 1.71, "C15–C266": 1.64, "C16–C266": 1.69, "O222–C266": 1.45}, "largest_move_of_a_host_atom_angstrom": {"within 5 Å": 0.32, "beyond": 0.15}, "included_correction_for_periodic_images_eV": 0.0, "near_atoms_angstrom": {"C266": [0.0, 0.0, 0.0], "O222": [-0.2, -0.48, -1.35], "C15": [-1.3, -0.52, 0.85], "C16": [1.42, -0.63, 0.68], "C5": [0.1, 1.7, -0.07], "Si185": [-1.51, -1.42, -1.81], "Si13": [-1.41, -2.45, 0.83], "Si17": [-1.42, 2.45, 0.85], "Si1": [-2.96, 0.06, 0.03], "Si34": [-1.4, 0.0, 2.65], "Si37": [1.6, -0.05, 2.56], "Si18": [1.67, 2.44, 0.77], "Si4": [3.06, -0.09, -0.15], "Si14": [1.56, -2.57, 0.79], "O229": [-1.44, -2.73, -0.82], "Si182": [0.12, 2.72, -1.73], "O240": [-2.85, -0.56, -1.47]}}, "change of HSE06's formation energy in a cell of twice the area, eV": -0.02}, {"charge": "−1", "formation_energy_eV": {"HSE06": 8.8, "HISS": 9.54, "r²SCAN": 8.24}, "in_HSE06": {"net_spin_moment_mu_B": 1, "atoms": [{"atom": "C266", "bonds_angstrom": {"C15": 1.574, "C16": 1.58, "C5": 1.591}, "bond_angles_degrees": [117.6, 118.9, 120.7], "iao_charge": 0.02}], "new_bonds_angstrom": {"C5–C266": 1.59, "C15–C266": 1.57, "C16–C266": 1.58}, "largest_move_of_a_host_atom_angstrom": {"within 5 Å": 0.6, "beyond": 0.32}, "hirshfeld_spins": {"C266": 0.51}, "hyperfine_couplings_MHz": [{"atom": "C266", "isotope": "C-13", "isotropic": 143.4, "principal_values": [75.3, 75.4, 279.6]}, {"atom": "Si34", "isotope": "Si-29", "isotropic": -79.2, "principal_values": [-87.9, -75.5, -74.1]}, {"atom": "Si37", "isotope": "Si-29", "isotropic": -58.6, "principal_values": [-66.3, -55.7, -53.9]}, {"atom": "O222", "isotope": "O-17", "isotropic": -14.5, "principal_values": [-29.2, -7.2, -7.0]}], "localised_orbitals": [{"eV": 1.99, "spin": "up", "filling": 1.0, "share_on_the_near_atoms": 0.84, "largest_shares": {"C266": 0.39, "O222": 0.1}}], "included_correction_for_periodic_images_eV": 0.14, "near_atoms_angstrom": {"C266": [0.15, 0.17, 0.41], "C15": [-1.21, -0.49, 0.86], "C5": [0.17, 1.71, 0.03], "C16": [1.49, -0.59, 0.78], "O222": [-0.16, -0.68, -2.21], "Si1": [-2.84, 0.05, -0.03], "Si13": [-1.34, -2.41, 0.76], "Si185": [-1.47, -1.48, -2.05], "Si17": [-1.37, 2.48, 0.87], "Si34": [-1.36, 0.01, 2.66], "Si37": [1.66, -0.03, 2.61], "Si4": [3.1, -0.07, -0.1], "Si14": [1.61, -2.54, 0.81], "Si18": [1.72, 2.49, 0.83], "O229": [-1.41, -2.7, -0.84], "Si182": [0.17, 2.66, -1.69], "O240": [-2.77, -0.57, -1.51]}}, "change of HSE06's formation energy in a cell of twice the area, eV": 0.0, "higher_forms_without_the_electronic_search": {"HSE06": [{"eV_higher": 0.08, "net_spin_moment_mu_B": 1, "new_bonds_angstrom": {"C15–C266": 1.53, "C16–C266": 1.56, "O222–C266": 1.4}}], "r²SCAN": [{"eV_higher": 0.16, "net_spin_moment_mu_B": 1, "new_bonds_angstrom": {"C15–C266": 1.54, "C16–C266": 1.56, "O222–C266": 1.41}}, {"eV_higher": 0.25, "net_spin_moment_mu_B": 1, "new_bonds_angstrom": {"C5–C266": 1.56, "C15–C266": 1.56, "O222–C266": 1.42}}, {"eV_higher": 0.7, "net_spin_moment_mu_B": 1, "new_bonds_angstrom": {"C5–C266": 1.56, "C16–C266": 1.58, "O222–C266": 1.42}}]}}, {"charge": "−2", "formation_energy_eV": {"HSE06": 12.29, "HISS": 13.55, "r²SCAN": 11.37}, "in_HSE06": {"net_spin_moment_mu_B": 0, "atoms": [{"atom": "C266", "bonds_angstrom": {"C16": 1.605, "C15": 1.606, "C5": 1.618}, "bond_angles_degrees": [118.0, 119.0, 120.8], "iao_charge": -0.26}], "new_bonds_angstrom": {"C5–C266": 1.62, "C15–C266": 1.61, "C16–C266": 1.6}, "largest_move_of_a_host_atom_angstrom": {"within 5 Å": 0.73, "beyond": 0.39}, "localised_orbitals": [{"eV": 2.68, "spin": "both", "filling": 1.0, "share_on_the_near_atoms": 0.8, "largest_shares": {"C266": 0.36, "Si37": 0.07, "C16": 0.06, "C15": 0.06}}], "included_correction_for_periodic_images_eV": 0.48, "near_atoms_angstrom": {"C266": [0.18, 0.23, 0.7], "C15": [-1.23, -0.51, 0.88], "C5": [0.18, 1.72, 0.07], "C16": [1.53, -0.64, 0.76], "O222": [-0.16, -0.73, -2.34], "Si1": [-2.81, 0.03, -0.03], "Si13": [-1.34, -2.4, 0.76], "Si185": [-1.46, -1.49, -2.06], "Si34": [-1.33, 0.02, 2.63], "Si37": [1.55, 0.01, 2.52], "Si17": [-1.36, 2.48, 0.89], "Si4": [3.1, -0.09, -0.1], "Si182": [0.18, 2.63, -1.66], "Si14": [1.62, -2.54, 0.8], "Si18": [1.72, 2.5, 0.84], "O229": [-1.39, -2.7, -0.85], "O240": [-2.74, -0.56, -1.52]}}, "change of HSE06's formation energy in a cell of twice the area, eV": 0.08, "higher_forms_without_the_electronic_search": {"HSE06": [{"eV_higher": 0.06, "net_spin_moment_mu_B": 0, "new_bonds_angstrom": {"C5–C266": 1.36, "C15–C266": 1.57, "C16–C266": 1.57, "Si18–Si182": 2.39}, "broken_bonds_angstrom": {"C5–Si182": 3.0, "Si18–C39": 2.76}}], "r²SCAN": [{"eV_higher": 0.05, "net_spin_moment_mu_B": 0, "new_bonds_angstrom": {"C5–C266": 1.37, "C15–C266": 1.58, "C16–C266": 1.57, "Si18–Si182": 2.38}, "broken_bonds_angstrom": {"C5–Si182": 3.0, "Si18–C39": 2.81}}, {"eV_higher": 0.47, "net_spin_moment_mu_B": 0, "new_bonds_angstrom": {"Si13–C266": 2.11, "C15–C266": 1.6, "C16–C266": 1.61, "O222–C266": 1.46}}, {"eV_higher": 0.76, "net_spin_moment_mu_B": 0, "new_bonds_angstrom": {"C5–C266": 1.54, "C15–C266": 1.53, "O222–C266": 1.43}}, {"eV_higher": 1.16, "net_spin_moment_mu_B": 0, "new_bonds_angstrom": {"Si4–C266": 2.09, "C5–C266": 1.61, "C16–C266": 1.67, "O222–C266": 1.48}}]}}], "to_add_to_HSE06's_formation_energies_eV": {"with Si from 4H-SiC that is in equilibrium with the element C": -0.55, "with C from 4H-SiC that is in equilibrium with the element Si": 0.55}, "agreement_of_the_functionals": {"formation_energies_of_one_sign": "5 of 5"}, "run_times": ["r²SCAN relaxation in our DFT code (265 atoms): 40 s on 16 vCPUs (AMD EPYC).", "search of the defect's forms with the learned potential PET-MAD, 2 runs (265 atoms): 415 to 419 s each on 16 vCPUs (AMD EPYC, Intel Xeon).", "r²SCAN single point with a search for lower states in our DFT code (265 atoms): 95 s on 16 vCPUs (AMD EPYC).", "r²SCAN rough single points on the proposed forms in our DFT code, 4 runs (265 atoms): 74 to 93 s each on 16 vCPUs (AMD EPYC 9755, Intel Xeon).", "r²SCAN relaxation in our DFT code, 27 runs (265 atoms): 10 to 17 s each on one H100.", "relaxations with a learned potential, and not DFT, 10 runs (265 atoms): 7 to 15 s each on one shared H100.", "r²SCAN single point with a search for lower states in our DFT code, 7 runs (265 atoms): 10 to 20 s each on one H100.", "HSE06 relaxation in our DFT code (265 atoms): 244 s on 16 vCPUs (AMD EPYC).", "HSE06 single point with a search for lower states in our DFT code (265 atoms): 29 s on one H200.", "HSE06 relaxation in our DFT code, 14 runs (265 to 530 atoms): 13 to 56 s each on one H100.", "HSE06 single point with a search for lower states in our DFT code, 9 runs (265 atoms): 28 to 33 s each on one H100.", "HISS single point with a search for lower states in our DFT code, 6 runs (265 atoms): 43 to 60 s each on one H100.", "TASK single point with a search for lower states in our DFT code, 5 runs (265 atoms): 10 to 13 s each on one H100.", "TASK single point with a search for lower states in our DFT code (265 atoms): 78 s on 16 vCPUs (AMD EPYC)."]}